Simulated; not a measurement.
{"formula": "MnAu6In", "space_group": "C2/m", "property": "Mössbauer parameters", "of": {"nucleus": "197Au"}, "method": {"name": "r²SCAN", "program": "dft", "known_error": "Those of linear gold(I) were 11 to 38% too small, and those of square-planar gold(III) up to 1.9 mm/s off, most of all where the measured one is near zero. These runs use the DFT code's usual PAW data, as the ground state did."}, "notes": ["The hyperfine field rests on the calculated magnetic order, leaves out its orbital and dipolar parts, which can be as large, and isn't given as a value. It has hardly been tested at this nucleus, and may be several times off.", "Spin–orbit coupling is left out, which can move the gradients at and beside Au and In. In our tests it moved some heavy elements' by next to nothing, and Bi's in Bi₂Se₃ by over half.", "The gradients are those of the magnetic state, whose order, uneven filling of the orbitals or slight distortion can give a site a gradient or an asymmetry that the structure's symmetry forbids.", "The remaining notes are on the crystal's structure and ground state.", "r²SCAN can give a metal moments that are too large, or that the real one lacks, and can choose the wrong order."], "caution": "The crystal's structure or ground state is in some doubt; see the notes after the results.", "structure": {"cell": {"a": 9.264, "b": 4.099, "c": 8.283, "beta": 115.75}, "sites": [["Mn", "2a", 0, 0, 0], ["Au", "4i", 0.2424, 0, 0.3658], ["Au", "4i", 0.2571, 0, 0.8827], ["Au", "4i", 0.4976, 0, 0.2447], ["In", "2c", 0, 0, 0.5]], "relaxed_in": "r²SCAN", "starting_structure": "a calculated one from the Alexandria database"}, "values": {"sites": {"Au1": {"isomer_shift_mm_per_s": null, "quadrupole_splitting_mm_per_s": 0.25, "Vzz_1e21_V_per_m2": 2.34, "asymmetry": 0.02, "Vzz_axis": "at 29° to its shortest bond (to Mn)", "contact_hyperfine_field_T": null}, "Au2": {"isomer_shift_mm_per_s": null, "quadrupole_splitting_mm_per_s": 0.3, "Vzz_1e21_V_per_m2": 2.82, "asymmetry": 0.24, "Vzz_axis": "at 30° to its shortest bond (to Au)", "contact_hyperfine_field_T": null}, "Au3": {"isomer_shift_mm_per_s": null, "quadrupole_splitting_mm_per_s": -0.97, "Vzz_1e21_V_per_m2": -9.18, "asymmetry": 0.09, "Vzz_axis": "at 49° to its shortest bond (to Au)", "contact_hyperfine_field_T": null}}}, "ground_state": {"method": "r²SCAN", "program": "dft", "energy_above_hull_meV_per_atom": 16, "magnetic_order": "ferromagnetic", "kind_of_order_is_decided_in_this_method": false}, "notes_on_the_results": {"notes": ["The parameters are for atoms at rest. Velocities are for the γ ray of 77.3 keV. The splitting has the sign of eQVzz, for the ground level's tabulated quadrupole moment Q of +547 mb (Stone, IAEA, INDC(NDS)-0833, 2021). A site's number counts its element's sites in the structure's order.", "At Au1 the isomer shift comes out as +0.53 mm/s.", "At Au1 the calculation gives a contact hyperfine field of −48.5 T, counted as positive along the crystal's net spin moment.", "At Au2 the isomer shift comes out as +0.60 mm/s.", "At Au2 the calculation gives a contact hyperfine field of −90.5 T, counted as positive along the crystal's net spin moment.", "At Au3 the isomer shift comes out as +0.70 mm/s.", "At Au3 the calculation gives a contact hyperfine field of −54.7 T, counted as positive along the crystal's net spin moment.", "By Löwdin's projections in the DFT code, Au1's d orbitals hold 9.73 electrons, and dxy + dx²−y² − (dxz + dyz)/2 − dz² is +0.01, with z along the axis of Vzz; Au2's d orbitals hold 9.74 electrons, and dxy + dx²−y² − (dxz + dyz)/2 − dz² is 0.00, with z along the axis of Vzz; Au3's d orbitals hold 9.74 electrons, and dxy + dx²−y² − (dxz + dyz)/2 − dz² is −0.02, with z along the axis of Vzz. These counts move charge from anions to cations, so they compare only between sites with like neighbours, and to about 0.03 electron. A positive imbalance makes Vzz more positive, but uneven p orbitals, which aren't counted, often outweigh it.", "The isomer shift is against a source in Pt, from the density at the nucleus by a straight line that is fitted to the measured shifts of 12 sites. It misses those by nearly a fifth of their range, so the shift isn't given as a value.", "The remaining notes are on the crystal's structure and ground state.", "The magnetic order is undecided, since the lowest states are too close to rank with confidence."]}, "run_times": {"this_property": ["r²SCAN single point with electric field gradients (8 atoms, 2,880 k-points, spin-polarised): 3.1 min on 16 vCPUs (Intel Xeon).", "r²SCAN single point with electric field gradients on a coarser k-mesh as a check (8 atoms, 1,512 k-points, spin-polarised): 83 s on 16 vCPUs (Intel Xeon).", "r²SCAN single point (8 atoms, 810 k-points, spin-polarised): 66 s on 16 vCPUs (AMD EPYC).", "Together these used 90 vCPU-minutes."]}}